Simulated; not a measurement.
{"title": "Diffusion of Ag through Nb, by vacancies", "series": ["Ag in elemental metals, on the host's site", "Guests in Nb, on the host's site"], "method": "Plane-wave PAW DFT in our DFT code, in a neutral periodic cell of the ideal crystal, of fixed size, at 0 K, with no zero-point energy or spin–orbit coupling. The learned potential PET-OMat-S 1.0 proposed starting structures, and gives none of the values. r²SCAN relaxed them with quicker settings: a 2×2×2 k-mesh, a smearing of 0.2 eV, coarser grids, larger cores for a host's late metals, and plane waves that fade out around 390 eV. r²SCAN's energies are single points at those structures, on a 5×5×5 mesh (interpolated from a coarser one) with that cutoff at 450 eV and a search for lower electronic and magnetic states, and are extrapolated from a smearing of 0.1 eV to none. PBEsol, RPBE and optB86b-vdW gave single points on the coarse mesh, with spin only where r²SCAN has moments and with those structures stretched to each one's own lattice, and take r²SCAN's correction for the mesh. As a second code, VASP repeated r²SCAN's single points on the coarse mesh, at 600 eV and with its own PAW datasets, and takes the same correction. It's left out where its run seems to have lost the guest's moment, or didn't converge.", "search": "The potential found 4 forms and tried 21 paths between them. r²SCAN then made 4 relaxations, screened the saddles that could matter by single points, and made 2 climbing-image elastic bands, from bent starts. No saddle's vibrations were calculated. The search allows one vacancy, within 5.2 Å of the guest, and at most one host atom on a wrong site, so it leaves out clusters of vacancies. This is diffusion through the perfect lattice, while in a real film grain boundaries are often much faster.", "definitions": "The migration barrier is the highest saddle of the lowest path found on which the guest can travel without end, over the defect's lowest form. The pair has to travel as a whole, so the vacancy must also get round the guest, or leave it and come back. A binding energy is positive where the two attract. The activation energies are the highest saddle over the lone guest on its site, with and without the cost of making the vacancy, and hold at low temperature while few guests are paired. But where a vacancy costs less than the binding energy, most guests on these sites are paired in equilibrium, so the one with equilibrium vacancies counts from the pair, and equals the migration barrier. Clusters aren't allowed for. A guest that prefers another sort of site has to pay that difference too. A removed host atom joins the host. A relaxation volume is by how much the defect would swell a free crystal, and directions are on the conventional cell's three axes.", "known_errors": "Against measurements, the main method's activation energies were 7% off on average (0.23 eV, and at worst 32% too low, for Pt in Pt) for self-diffusion in 9 metals, and 6% off on average (0.22 eV, and at worst 17% too high, for Al in Zr) for 14 solutes in Ni, W, Ti and Zr. Differences between guests in one host were off by 0.28 eV, which is 74% of their mean size, and 10 of the 11 over 0.3 eV had the right sign. That misses our mark for the differences. The barrier wasn't checked apart from the other terms. In tests, a final mesh 1.6 times as dense moved 9 barriers by 0.01 eV on average (0.4% of their size, and 0.03 eV at most), and 21 vacancies' formation energies by 0.03 eV on average (1.4% of their size, and 0.13 eV at most). Cells of twice the size moved 14 barriers by 0.09 eV on average (3.0% of their size, and 0.39 eV at most), and 12 vacancies' formation energies by 0.07 eV on average (2.3% of their size, and 0.29 eV at most). VASP in our DFT code's place moved 7 barriers by 0.01 eV on average (0.3% of their size, and 0.02 eV at most), and 4 vacancies' formation energies by 0.01 eV on average (0.3% of their size, and 0.02 eV at most). The search can miss a lower path or form. Of 53 routes that a test searched again, twice as hard and with other potentials, 4 ended with a saddle or a resting form over 0.1 eV lower, and 2 with one that much higher, by up to 23% of the barrier. Binding energies are less sure in proportion. The denser mesh moved 7 of them by 0.03 eV on average (9% of their size, and 0.06 eV at most), and the larger cells moved 10 by 0.04 eV (10%, and 0.14 eV at most).", "host": {"name": "Nb", "structure": "body-centred cubic", "space_group": "Im-3m (229)", "r²SCAN lattice constants, Å": [3.304, 3.304, 3.304], "r²SCAN bulk modulus, GPa": 175, "supercell": "108 sites, at least 14.02 Å from their images"}, "values": {"migration barrier, eV": {"r²SCAN": 0.93, "PBEsol": 0.9, "RPBE": 0.77, "optB86b-vdW": 0.84, "r²SCAN in VASP": 0.94}, "vacancy's formation energy, eV": {"r²SCAN": 2.78, "PBEsol": 2.86, "RPBE": 2.61, "optB86b-vdW": 2.8, "r²SCAN in VASP": 2.78}, "activation energy with equilibrium vacancies, eV": {"r²SCAN": 3.5, "PBEsol": 3.56, "RPBE": 3.19, "optB86b-vdW": 3.46, "r²SCAN in VASP": 3.5}, "binding energy of the lowest pair, eV": {"r²SCAN": 0.22, "PBEsol": 0.2, "RPBE": 0.19, "optB86b-vdW": 0.19, "r²SCAN in VASP": 0.22}, "activation energy at a fixed concentration of vacancies, eV": {"r²SCAN": 0.71, "PBEsol": 0.71, "RPBE": 0.58, "optB86b-vdW": 0.65, "r²SCAN in VASP": 0.72}, "r²SCAN binding energy of a pair 4.67 Å apart, partly with the quicker settings, eV": -0.06, "the path's highest hop that moves the guest": {"in which": "the guest moves 2.77 Å", "its top over the lowest pair, eV": {"r²SCAN": 0.93, "PBEsol": 0.9, "RPBE": 0.77, "optB86b-vdW": 0.84, "r²SCAN in VASP": 0.94}}, "directions": "That barrier is for travel in all three dimensions.", "agreement": "r²SCAN, PBEsol, RPBE and optB86b-vdW put the migration barrier from 0.77 to 0.93 eV, a spread of 17% of r²SCAN's value."}, "rates": {"about": "Each is log₁₀ of a rate in s⁻¹, as ν exp(−E/kT) with that functional's energy. ν is 2.2 THz, the frequency in a sine-shaped well of the limiting hop's r²SCAN height, length and mass. That leaves out the entropy and the number of equivalent hops, which can add two or more decades, and an error of 0.1 eV is 0.75 decades at 400 °C.", "one pair's passages over the highest saddle": {"100 °C": {"r²SCAN": -0.3, "PBEsol": 0.1, "RPBE": 1.9, "optB86b-vdW": 1.0}, "400 °C": {"r²SCAN": 5.3, "PBEsol": 5.6, "RPBE": 6.6, "optB86b-vdW": 6.0}, "800 °C": {"r²SCAN": 7.9, "PBEsol": 8.1, "RPBE": 8.7, "optB86b-vdW": 8.4}}, "one guest atom's, with equilibrium vacancies": {"100 °C": {"r²SCAN": -34.9, "PBEsol": -35.8, "RPBE": -30.8, "optB86b-vdW": -34.3}, "400 °C": {"r²SCAN": -13.9, "PBEsol": -14.4, "RPBE": -11.6, "optB86b-vdW": -13.5}, "800 °C": {"r²SCAN": -4.1, "PBEsol": -4.4, "RPBE": -2.7, "optB86b-vdW": -3.9}}}, "the lowest form, in r²SCAN": {"form": "The guest is on a site of Nb, 0.06 Å from its centre. Empty site: Nb (3.4 Å from the guest).", "guest's nearest atoms' distances, Å": {"Nb": [2.89, 2.89, 2.89, 2.9, 2.9, 2.9, 2.91, 2.92, 3.24, 3.24, 3.24, 3.25, 3.25]}, "guest's Bader charge, e": -1.19, "guest's Bader volume, Å³": 21.4, "guest's moment, μB": 0.0, "relaxation volume, Å³": -8.9, "atoms around the guest (x y z from it, Å)": "Nb -1.62 1.69 1.69; Nb -1.63 -1.69 1.69; Nb -1.62 -1.69 -1.69; Nb -1.63 1.70 -1.70; Nb 1.80 1.61 -1.61; Nb 1.82 -1.60 -1.61; Nb 1.82 1.61 1.60; Nb 1.83 -1.61 1.61; Nb 0.08 0.00 3.24; Nb -3.24 0.00 0.00; Nb 0.08 -3.24 0.00; Nb 0.07 0.00 -3.25; Nb 0.07 3.25 0.00"}, "the highest saddle, in r²SCAN": {"on a hop in which": "the guest moves 2.77 Å", "guest's nearest atoms' distances, Å": {"Nb": [2.85, 2.85, 2.85, 2.85, 2.85, 2.85, 3.46, 3.46, 3.46, 3.46, 3.49, 3.49]}, "guest's Bader charge, e": -0.81, "guest's Bader volume, Å³": 22.4, "guest's moment, μB": 0.0, "relaxation volume, Å³": -7.5, "atoms around the guest (x y z from it, Å)": "Nb -2.59 0.83 -0.83; Nb 2.59 -0.84 0.84; Nb -0.82 2.60 0.82; Nb -0.82 -0.83 -2.60; Nb 0.83 0.82 2.60; Nb 0.83 -2.60 -0.82; Nb -2.37 0.83 2.37; Nb -2.37 -2.37 -0.83; Nb 2.38 2.37 0.84; Nb 2.38 -0.84 -2.37; Nb -0.84 2.39 -2.39; Nb 0.84 -2.40 2.40"}, "path": {"about": "Energies here are r²SCAN's with the quicker settings, over form A, which is the lowest with the final ones. These hops can be repeated without end, and each round advances the guest by 1.65 Å along [0 0 1] on average.", "forms": {"A": {"energy, eV": 0.0, "form": "The guest is on a site of Nb, 0.06 Å from its centre. Empty site: Nb (3.4 Å from the guest)."}, "B": {"energy, eV": 0.09, "form": "The guest is on a site of Nb, 0.05 Å from its centre. Empty site: Nb (2.8 Å from the guest)."}}, "hops": [{"from": "A", "to": "B", "in which": "an atom of Nb moves 2.64 Å", "top, eV": 0.68}, {"from": "B", "to": "B", "in which": "the guest moves 2.77 Å", "top, eV": 0.88}, {"from": "B", "to": "A", "in which": "an atom of Nb moves 2.64 Å", "top, eV": 0.68}]}, "run_times": ["r²SCAN relaxation of the perfect supercell, in our DFT code (108 atoms): 98 s on 16 vCPUs (AMD EPYC).", "r²SCAN single points at the full cutoff, on the fine mesh with a search for lower electronic states, and on the coarse mesh, in our DFT code, 7 runs (107 to 108 atoms): 847 to 4,239 s each on 16 vCPUs (AMD EPYC, Intel Xeon).", "single points in PBEsol, RPBE, optB86b-vdW, in our DFT code, 4 runs (107 to 108 atoms): 216 to 1,517 s each on 8 vCPUs (AMD EPYC, Intel Xeon).", "relaxations of a reference crystal or molecule in each functional, in our DFT code, 4 runs (1 atoms): 4 to 16 s each on 8 vCPUs (AMD EPYC, Intel Xeon).", "a search for forms and paths with the learned potential PET-OMat-S 1.0, which only proposes structures (107 atoms): 135 s on 8 vCPUs (AMD EPYC).", "a stretch of the search for the lowest path, which is many r²SCAN relaxations and elastic bands, in our DFT code, 2 runs (107 atoms): 299 to 3,964 s each on 16 vCPUs (AMD EPYC, Intel Xeon).", "a search for single sites' forms with the learned potential PET-OMat-S 1.0, which only proposes structures, 2 runs (107 to 108 atoms): 32 to 119 s each on 4 vCPUs (AMD EPYC, Intel Xeon).", "r²SCAN relaxations of one site, in our DFT code, 2 runs (107 to 108 atoms): 88 to 213 s each on 8 vCPUs (AMD EPYC, Intel Xeon)."]}